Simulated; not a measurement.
{"formula": "Sr2AuRhO6", "space_group": "C2/m", "property": "band gap and magnetic moments under pressure", "method": {"name": "r²SCAN, from cells of slightly less and more volume with the shape and atoms relaxed, at 0 K", "program": "dft", "known_error": "In our tests of r²SCAN on nine mostly stiff crystals without moments, the gap's dE/d ln V was on average 1.0 eV from the measured one and its dE/dP 7 meV per GPa, though a soft crystal's error per GPa can be many times that, and those tests say nothing of a magnet's slopes."}, "notes": ["The slopes leave out spin–orbit coupling, which can change them.", "The remaining notes are on the crystal's structure and ground state.", "The magnetic orders were compared without spin–orbit coupling, which is strong on Rh, and can change which is lowest.", "r²SCAN can choose the wrong magnetic order, or give one to a crystal that really has none."], "caution": "The crystal's structure or ground state is in some doubt; see the notes after the results.", "values": {"gap_slope_with_pressure_meV_per_GPa": -18.3, "gap_slope_with_log_volume_eV": 2.0, "least_direct_gap_slope_with_log_volume_eV": 1.49, "log_moment_slope_with_log_volume": 0.38, "hydrostatic_bulk_modulus_GPa": 109}, "structure": {"cell": {"a": 10.674, "b": 5.41, "c": 5.145, "beta": 111.67}, "sites": [["Sr", "4i", 0.2313, 0, 0.7111], ["Au", "2a", 0, 0, 0], ["Rh", "2d", 0, 0.5, 0.5], ["O", "4i", 0.3273, 0, 0.2266], ["O", "8j", 0.0773, 0.2467, 0.3068]], "relaxed_in": "r²SCAN", "starting_structure": "a calculated one from the Alexandria database"}, "ground_state": {"method": "r²SCAN", "program": "dft", "energy_above_hull_meV_per_atom": 60, "band_gap_eV": 0.28, "band_gap_with_spin_orbit_eV": 0.3, "magnetic_order": "antiferromagnetic", "kind_of_order_is_decided_in_this_method": false}, "notes_on_the_results": {"notes": ["With 1% less and more volume (steps of 0.01 in ln V), and the shape and atoms relaxed, in the same magnetic order, the pressure changes by +1.12 and −1.07 GPa, which is a bulk modulus of 109 GPa. Each 1% of volume changes a by 0.56%, b by 0.28% and c by 0.27%, and the angles too.", "The r²SCAN gap changes by −20 meV when squeezed and by +20 meV when stretched, so dE/d ln V is 2.00 eV and dE/dP is −18.3 meV per GPa.", "The least direct gap changes by −15 meV when squeezed and by +15 meV when stretched, so its dE/d ln V is 1.49 eV and its dE/dP is −13.6 meV per GPa.", "The integral of the spin density's size, which is 0.22 μB per atom, changes by −0.37% when squeezed and by +0.38% when stretched, so d ln m/d ln V is 0.38.", "The remaining notes are on the crystal's structure and ground state.", "The magnetic order is undecided, since the lowest states are too close to rank with confidence.", "The gap depends on the order: in r²SCAN and on the same k-points, another state, with a net moment of 2.0 μB per formula unit, has a gap that is 0.11 eV narrower.", "Without a U, the gap in r²SCAN of a compound with moments on an open d shell can be several times too narrow."]}, "run_times": {"this_property": ["r²SCAN relaxation in a fixed cell, 7 runs (20 atoms, 144 k-points, spin-polarised): from 16 s (1 step) to 32 s (4 steps) on 16 vCPUs, summing to 2.9 min.", "r²SCAN single point with band energies, 3 runs (20 atoms, 144 k-points, spin-polarised): from 23 s to 26 s (both of those: bands at 162 k-points) on 16 vCPUs (AMD EPYC), summing to 74 s.", "Together these used 66 vCPU-minutes."]}}